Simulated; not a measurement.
{"material": "amorphous Hf₀.₇Mg₀.₃O₁.₇ on 4H-SiC", "family": "amorphous insulators on GaN and silicon carbide", "design": {"channel": "4H-SiC", "host": "Hf", "guest": "Mg", "share": 0.3, "nitrogen": 0}, "what": "one cell of amorphous Hf₀.₇Mg₀.₃O₁.₇", "formula": "Hf28Mg12O68", "method": "Quenched from the melt with the learned potential PET-MAD, which also gave the vibrations, and relaxed with its cell in r²SCAN (our DFT code). The gap with vibrations is from one snapshot, so its difference from the gap at rest is noisy. A gap is at Γ. It passes over one filled level for every 20 anions, and up to as many empty ones that are spread over fewer than ten atoms. The optical permittivity is from r²SCAN in VASP.", "check_against_measurements": {"summary": "Barriers for holes were compared with 18 photoemission values from three groups, mostly of simple oxides on GaN. A change of insulator within one group's values was 0.63 eV off, against 1.03 eV for predicting no change, but among the metal oxides alone it was hardly better than predicting no change. Barriers for electrons failed the same check (1.6 eV off, no better than no change), and oxynitrides, the interface's own dipole and the other properties are unchecked.", "properties": {"barrier for holes": {"bar": "missed, with an error in a change of 0.63 eV, where 0.5 was allowed and predicting no change gives 1.03", "least_change_taken_as_resolved": "0.65 eV"}}, "failed": {"barrier for electrons": "an error in a change of 1.63 eV, against a bar of 0.50 and 1.60 for predicting no change"}}, "known_limit": "Against 12 measured cases on GaN and SiC, ten of this method's conduction edges were within about 0.8 eV, as often high as low. MgO's was about 3 eV too low, and that of an oxide of Al and Ti 1.5 eV too high. So a change in the barrier for electrons between insulators was no better than predicting none.", "caveats": ["By our own rule, a cell is partly crystallised if its cations' strongest Bragg peak is over half a perfect crystal's. Glassy ones have 0.15 to 0.4 of it, and some lie between.", "The hybrid's gaps of these glasses can miss those of real films by about 2 eV either way. Silica's is 9.9 eV against a measured 8.9 (Afanas'ev and Stesmans, 2000), and MgO's barriers on GaN are 2.3 eV for holes and 0.1 for electrons, against a measured 1.2 and 2.8 (Supardan and colleagues, 2019)."], "quench_ps": 13.8, "partly_crystallised": false, "density_g_cm3": 8.13, "optical_permittivity_zz": 3.962, "gap_ev": {"r2scan": 4.419, "hse06": 5.488, "dielectric_dependent_pbe0": 6.269, "dielectric_dependent_pbe0_with_vibrations": 5.845}, "cations": {"Hf": {"anions_around": 6.536, "median_bond_angstrom": 2.118}, "Mg": {"anions_around": 4.917, "median_bond_angstrom": 2.057}}, "largest_force_left_ev_angstrom": 0.031, "structure_from_learned_potential": {"lattice_angstrom": [[10.924, 0.0, 0.0], [0.0, 10.924, 0.0], [0.0, 0.0, 10.924]], "sites_fractional": [["Mg", 0.2889, 0.3576, 0.4639], ["O", 0.0291, 0.9065, 0.59], ["O", 0.0142, 0.626, 0.4556], ["Hf", 0.1291, 0.5454, 0.2934], ["Hf", 0.7024, 0.1154, 0.4469], ["Mg", 0.9796, 0.2723, 0.4363], ["O", 0.6054, 0.3536, 0.0997], ["Hf", 0.2764, 0.8831, 0.2464], ["Hf", 0.3244, 0.179, 0.9232], ["O", 0.1466, 0.8962, 0.1149], ["Hf", 0.4064, 0.1723, 0.6362], ["O", 0.4706, 0.5595, 0.2314], ["O", 0.6822, 0.2081, 0.8007], ["Hf", 0.0266, 0.7546, 0.0743], ["Hf", 0.5101, 0.703, 0.1207], ["Hf", 0.4952, 0.6268, 0.8285], ["Mg", 0.9835, 0.8132, 0.7578], ["O", 0.6025, 0.8459, 0.5129], ["Hf", 0.5734, 0.2995, 0.9236], ["O", 0.5966, 0.2609, 0.3453], ["O", 0.1902, 0.4431, 0.1393], ["O", 0.3385, 0.716, 0.5523], ["O", 0.7774, 0.7205, 0.3641], ["Hf", 0.7145, 0.8821, 0.6932], ["O", 0.5422, 0.5679, 0.4735], ["O", 0.5808, 0.7186, 0.6927], ["Hf", 0.2645, 0.8126, 0.9392], ["O", 0.5686, 0.7639, 0.9404], ["O", 0.5248, 0.0943, 0.5199], ["O", 0.0592, 0.1545, 0.5529], ["O", 0.9388, 0.2138, 0.7706], ["O", 0.7388, 0.4523, 0.3423], ["O", 0.4485, 0.2524, 0.7963], ["O", 0.1186, 0.3896, 0.8668], ["Hf", 0.9042, 0.0556, 0.201], ["O", 0.0689, 0.6532, 0.7052], ["O", 0.9536, 0.3814, 0.5967], ["O", 0.3549, 0.2995, 0.2889], ["O", 0.757, 0.1431, 0.1215], ["Hf", 0.3993, 0.6399, 0.3875], ["O", 0.2426, 0.7008, 0.2702], ["O", 0.6937, 0.6283, 0.0913], ["O", 0.1698, 0.2048, 0.0268], ["Mg", 0.0039, 0.285, 0.9625], ["Hf", 0.1772, 0.0066, 0.5086], ["O", 0.2861, 0.1735, 0.4841], ["O", 0.8408, 0.1994, 0.3377], ["Mg", 0.8146, 0.5872, 0.2449], ["O", 0.9905, 0.6566, 0.225], ["Hf", 0.4252, 0.1309, 0.3524], ["O", 0.5528, 0.9622, 0.7342], ["O", 0.8433, 0.7435, 0.5933], ["Hf", 0.7923, 0.5061, 0.9704], ["O", 0.4987, 0.1267, 0.9945], ["O", 0.1041, 0.8952, 0.3689], ["Mg", 0.5062, 0.9467, 0.905], ["O", 0.8232, 0.9553, 0.3433], ["O", 0.5866, 0.0339, 0.301], ["O", 0.0574, 0.1336, 0.2546], ["O", 0.38, 0.3526, 0.9985], ["O", 0.3808, 0.8428, 0.0857], ["O", 0.6395, 0.8536, 0.1483], ["Hf", 0.8018, 0.3414, 0.7207], ["O", 0.7371, 0.494, 0.6027], ["O", 0.4752, 0.7878, 0.2969], ["O", 0.308, 0.0839, 0.2135], ["O", 0.8645, 0.9824, 0.7873], ["O", 0.86, 0.4369, 0.1328], ["Hf", 0.807, 0.1087, 0.9058], ["Hf", 0.4379, 0.8538, 0.6223], ["Hf", 0.106, 0.299, 0.6987], ["Mg", 0.233, 0.5906, 0.6448], ["O", 0.4039, 0.6092, 0.9982], ["O", 0.3345, 0.541, 0.79], ["Hf", 0.9335, 0.5712, 0.6256], ["Mg", 0.9373, 0.0622, 0.6474], ["O", 0.8146, 0.3208, 0.9343], ["Hf", 0.9509, 0.8016, 0.4384], ["O", 0.31, 0.9873, 0.6382], ["Hf", 0.751, 0.797, 0.9969], ["O", 0.8702, 0.5012, 0.7961], ["O", 0.1005, 0.361, 0.3406], ["O", 0.6872, 0.9769, 0.9541], ["Hf", 0.6196, 0.4005, 0.481], ["Mg", 0.6759, 0.6612, 0.5452], ["O", 0.4555, 0.3299, 0.5485], ["Hf", 0.741, 0.3174, 0.2174], ["O", 0.1679, 0.6563, 0.9952], ["O", 0.8912, 0.8856, 0.1009], ["O", 0.6187, 0.4791, 0.8709], ["O", 0.8965, 0.6611, 0.9884], ["O", 0.7802, 0.0132, 0.5743], ["O", 0.3372, 0.9574, 0.4069], ["O", 0.9585, 0.1116, 0.0141], ["Mg", 0.4432, 0.4009, 0.1664], ["O", 0.3737, 0.7885, 0.7964], ["O", 0.2014, 0.4143, 0.6105], ["O", 0.0855, 0.8604, 0.8976], ["Hf", 0.2509, 0.4925, 0.9547], ["Hf", 0.1913, 0.2498, 0.2082], ["Hf", 0.6539, 0.8544, 0.3333], ["O", 0.2373, 0.1833, 0.7545], ["O", 0.2934, 0.9989, 0.9223], ["O", 0.7916, 0.7743, 0.8209], ["Mg", 0.6092, 0.0387, 0.1163], ["O", 0.728, 0.2617, 0.5602], ["O", 0.2672, 0.521, 0.4108], ["Mg", 0.1112, 0.0216, 0.9879]]}, "structure_after_r2scan": {"lattice_angstrom": [[10.802, 0.028, 0.177], [0.028, 10.822, 0.001], [0.177, 0.001, 11.145]], "sites_fractional": [["Mg", 0.2806, 0.3581, 0.4654], ["O", 0.0312, 0.9017, 0.5889], ["O", 0.0107, 0.6291, 0.4528], ["Hf", 0.1265, 0.5471, 0.2999], ["Hf", 0.7041, 0.1095, 0.4479], ["Mg", 0.9738, 0.276, 0.4443], ["O", 0.6108, 0.3546, 0.0992], ["Hf", 0.2705, 0.8877, 0.2478], ["Hf", 0.3267, 0.1818, 0.923], ["O", 0.1418, 0.8988, 0.1174], ["Hf", 0.4038, 0.1797, 0.6371], ["O", 0.4639, 0.5603, 0.2294], ["O", 0.681, 0.2, 0.7934], ["Hf", 0.0254, 0.753, 0.0752], ["Hf", 0.5063, 0.7029, 0.12], ["Hf", 0.4965, 0.6279, 0.8285], ["Mg", 0.9919, 0.8162, 0.7626], ["O", 0.5978, 0.8462, 0.5079], ["Hf", 0.5791, 0.2974, 0.9245], ["O", 0.5978, 0.2612, 0.3455], ["O", 0.1889, 0.4427, 0.1429], ["O", 0.3417, 0.7163, 0.5554], ["O", 0.7733, 0.7169, 0.363], ["Hf", 0.7196, 0.8754, 0.6928], ["O", 0.5444, 0.5688, 0.4613], ["O", 0.5846, 0.716, 0.6905], ["Hf", 0.2689, 0.8132, 0.9428], ["O", 0.5683, 0.7656, 0.9398], ["O", 0.524, 0.0962, 0.5216], ["O", 0.0594, 0.1535, 0.5493], ["O", 0.9296, 0.2115, 0.7575], ["O", 0.7488, 0.4494, 0.3368], ["O", 0.452, 0.2518, 0.7966], ["O", 0.1105, 0.3908, 0.8789], ["Hf", 0.9035, 0.0517, 0.1997], ["O", 0.0661, 0.653, 0.7021], ["O", 0.9553, 0.3853, 0.5979], ["O", 0.3576, 0.302, 0.2921], ["O", 0.7572, 0.14, 0.129], ["Hf", 0.3954, 0.642, 0.3886], ["O", 0.239, 0.7022, 0.2747], ["O", 0.6927, 0.6239, 0.0886], ["O", 0.175, 0.2084, 0.0322], ["Mg", 0.9992, 0.3021, 0.0026], ["Hf", 0.1784, 0.0065, 0.5108], ["O", 0.288, 0.1756, 0.4871], ["O", 0.8427, 0.1954, 0.3371], ["Mg", 0.8136, 0.5883, 0.2398], ["O", 0.989, 0.6523, 0.2219], ["Hf", 0.4265, 0.1328, 0.356], ["O", 0.5558, 0.9585, 0.7341], ["O", 0.8361, 0.7442, 0.5885], ["Hf", 0.7911, 0.5033, 0.9655], ["O", 0.5024, 0.1285, 0.9951], ["O", 0.1005, 0.9018, 0.3678], ["Mg", 0.5131, 0.954, 0.9037], ["O", 0.8246, 0.9494, 0.3424], ["O", 0.5898, 0.0329, 0.3031], ["O", 0.0563, 0.1349, 0.2389], ["O", 0.3847, 0.3538, 0.9997], ["O", 0.3769, 0.8425, 0.0897], ["O", 0.6386, 0.8517, 0.1468], ["Hf", 0.7944, 0.3406, 0.7145], ["O", 0.7333, 0.4949, 0.5989], ["O", 0.4711, 0.7885, 0.2948], ["O", 0.312, 0.0858, 0.2176], ["O", 0.8711, 0.9765, 0.7812], ["O", 0.8739, 0.4187, 0.1153], ["Hf", 0.8149, 0.1093, 0.8948], ["Hf", 0.4389, 0.8553, 0.6256], ["Hf", 0.1009, 0.3043, 0.714], ["Mg", 0.2365, 0.5894, 0.6508], ["O", 0.4026, 0.6113, 0.9975], ["O", 0.3349, 0.5387, 0.7951], ["Hf", 0.9299, 0.5742, 0.6242], ["Mg", 0.9369, 0.061, 0.6418], ["O", 0.796, 0.3156, 0.9276], ["Hf", 0.9469, 0.8078, 0.4389], ["O", 0.3092, 0.9903, 0.6383], ["Hf", 0.7521, 0.7962, 0.994], ["O", 0.8662, 0.4983, 0.7927], ["O", 0.1022, 0.359, 0.347], ["O", 0.6931, 0.9784, 0.9534], ["Hf", 0.622, 0.4011, 0.4763], ["Mg", 0.6734, 0.6631, 0.5361], ["O", 0.4558, 0.3354, 0.5481], ["Hf", 0.742, 0.3123, 0.2165], ["O", 0.1688, 0.6564, 0.9972], ["O", 0.8879, 0.8852, 0.0975], ["O", 0.6174, 0.48, 0.8699], ["O", 0.8988, 0.6589, 0.9885], ["O", 0.7836, 0.0072, 0.571], ["O", 0.3356, 0.9586, 0.4052], ["O", 0.9581, 0.118, 0.0079], ["Mg", 0.4453, 0.4, 0.1655], ["O", 0.373, 0.7864, 0.7961], ["O", 0.204, 0.4112, 0.6201], ["O", 0.0904, 0.8619, 0.9011], ["Hf", 0.2514, 0.4919, 0.9595], ["Hf", 0.1952, 0.2512, 0.211], ["Hf", 0.6489, 0.8502, 0.3299], ["O", 0.2333, 0.1861, 0.7612], ["O", 0.3016, 0.9996, 0.9243], ["O", 0.7954, 0.7692, 0.8204], ["Mg", 0.6098, 0.037, 0.1162], ["O", 0.7324, 0.2609, 0.5536], ["O", 0.2613, 0.5244, 0.4178], ["Mg", 0.1135, 0.0257, 0.9908]]}, "run_times": ["r²SCAN and HSE06 on the channel's crystal in our DFT code (8 atoms): 8 s on 16 vCPUs (Intel Xeon).", "melt, quench and vibrations of the glass with PET-MAD, 6 runs (108 atoms): 838 to 2,374 s each on 4 vCPUs (AMD EPYC, Intel Xeon).", "r²SCAN relaxation of the glass in our DFT code, 6 runs (108 atoms): 96 to 877 s each on 16 vCPUs (AMD EPYC).", "levels of the glass in our DFT code, once with HSE06 and twice with dielectric-dependent PBE0, 6 runs (108 atoms): 447 to 866 s each on 16 vCPUs (AMD EPYC).", "melt and quench of the insulator on the channel with PET-MAD, 10 runs (280 atoms): 1,397 to 1,761 s each on 16 vCPUs (AMD EPYC).", "r²SCAN relaxation of the stack in our DFT code, 10 runs (376 atoms): 265 to 769 s each on 16 vCPUs (AMD EPYC, Intel Xeon)."]}